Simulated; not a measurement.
{"formula": "CaGa2O4", "space_group": "Pnma", "property": "shifts of the vibrations at Γ with pressure", "method": {"name": "harmonic modes at Γ, from force constants by perturbation theory in r²SCAN, in cells with 2% less and more volume, with the shape and atoms relaxed", "program": "The DFT code, with our own scripts for the modes and their slopes", "known_error": "In our tests on 14 insulators without moments, half of 62 measured slopes, all under 10 cm⁻¹ per GPa, were met within 0.4, and nine in ten within 1.1."}, "notes": ["A Grüneisen parameter is −d ln ν/d ln V, and a slope is that times the frequency over the bulk modulus, both at zero pressure and 0 K.", "In our tests, two codes' Grüneisen parameters differed by up to 0.15 for lines above 170 cm⁻¹, and mostly by up to 0.4 for those from 90 to 150, and none under 90 was compared. For a line near 90 cm⁻¹ that pressure softens fast, they were −5.9 and −4.4.", "Polar modes are taken at their transverse frequencies.", "The remaining notes are on the crystal's structure and ground state.", "A real form can lie above another if it is made at high pressure or temperature. DFT can also misrank two forms, as r²SCAN puts rutile above anatase, and hcp Co above bcc.", "The gap in r²SCAN is typically 20 to 30% too narrow, by our tests."], "values": {"highest_mode_slope_cm-1_per_GPa": 4.5, "highest_mode_gruneisen_parameter": 1.27, "least_gruneisen_parameter_of_modes_from_50_cm-1": 0.7, "modes": [{"frequency_cm-1": 98, "symmetry": "Au", "allowed_in": "neither Raman nor infrared", "gruneisen_parameter": 2.6, "slope_cm-1_per_GPa": 1.4, "kinetic_energy_and_motion": "Ga 82%"}, {"frequency_cm-1": 113, "symmetry": "B1u", "allowed_in": "infrared", "gruneisen_parameter": 2.2, "slope_cm-1_per_GPa": 1.3, "kinetic_energy_and_motion": "Ga 61%, Ca 21%, O 18%"}, {"frequency_cm-1": 119, "symmetry": "Au", "allowed_in": "neither Raman nor infrared", "gruneisen_parameter": 1.4, "slope_cm-1_per_GPa": 0.9, "kinetic_energy_and_motion": "Ga 75%, O 18%"}, {"frequency_cm-1": 124, "symmetry": "Ag", "allowed_in": "Raman", "gruneisen_parameter": 0.7, "slope_cm-1_per_GPa": 0.5, "kinetic_energy_and_motion": "Ga 72%"}, {"frequency_cm-1": 125, "symmetry": "B1g", "allowed_in": "Raman", "gruneisen_parameter": 1.8, "slope_cm-1_per_GPa": 1.1, "kinetic_energy_and_motion": "Ga 82%"}, {"frequency_cm-1": 126, "symmetry": "B3u", "allowed_in": "infrared", "gruneisen_parameter": 1.2, "slope_cm-1_per_GPa": 0.8, "kinetic_energy_and_motion": "Ga 67%, O 22%"}, {"frequency_cm-1": 129, "symmetry": "B2u", "allowed_in": "infrared", "gruneisen_parameter": 2.2, "slope_cm-1_per_GPa": 1.5, "kinetic_energy_and_motion": "Ga 87%"}, {"frequency_cm-1": 138, "symmetry": "B3g", "allowed_in": "Raman", "gruneisen_parameter": 1.8, "slope_cm-1_per_GPa": 1.3, "kinetic_energy_and_motion": "Ga 92%"}, {"frequency_cm-1": 147, "symmetry": "B3u", "allowed_in": "infrared", "gruneisen_parameter": 1.7, "slope_cm-1_per_GPa": 1.3, "kinetic_energy_and_motion": "Ga 64%, Ca 21%"}, {"frequency_cm-1": 154, "symmetry": "B1g", "allowed_in": "Raman", "gruneisen_parameter": 2.6, "slope_cm-1_per_GPa": 2.1, "kinetic_energy_and_motion": "Ga 69%, Ca 27%"}, {"frequency_cm-1": 158, "symmetry": "B3g", "allowed_in": "Raman", "gruneisen_parameter": 1.4, "slope_cm-1_per_GPa": 1.2, "kinetic_energy_and_motion": "Ga 78%"}, {"frequency_cm-1": 165, "symmetry": "B2g", "allowed_in": "Raman", "gruneisen_parameter": 1.6, "slope_cm-1_per_GPa": 1.4, "kinetic_energy_and_motion": "Ga 72%, Ca 17%"}, {"frequency_cm-1": 165, "symmetry": "Au", "allowed_in": "neither Raman nor infrared", "gruneisen_parameter": 2.2, "slope_cm-1_per_GPa": 1.9, "kinetic_energy_and_motion": "Ca 75%, Ga 17%"}, {"frequency_cm-1": 167, "symmetry": "B1u", "allowed_in": "infrared", "gruneisen_parameter": 1.9, "slope_cm-1_per_GPa": 1.7, "kinetic_energy_and_motion": "Ga 79%"}, {"frequency_cm-1": 174, "symmetry": "B3g", "allowed_in": "Raman", "gruneisen_parameter": 2.3, "slope_cm-1_per_GPa": 2.1, "kinetic_energy_and_motion": "Ca 80%, Ga 16%"}, {"frequency_cm-1": 177, "symmetry": "B2u", "allowed_in": "infrared", "gruneisen_parameter": 2.26, "slope_cm-1_per_GPa": 2.1, "kinetic_energy_and_motion": "Ca 65%, Ga 30%"}, {"frequency_cm-1": 180, "symmetry": "B2g", "allowed_in": "Raman", "gruneisen_parameter": 1.64, "slope_cm-1_per_GPa": 1.6, "kinetic_energy_and_motion": "Ga 80%"}, {"frequency_cm-1": 181, "symmetry": "B1g", "allowed_in": "Raman", "gruneisen_parameter": 1.56, "slope_cm-1_per_GPa": 1.5, "kinetic_energy_and_motion": "Ca 63%, Ga 32%"}, {"frequency_cm-1": 181, "symmetry": "Ag", "allowed_in": "Raman", "gruneisen_parameter": 1.51, "slope_cm-1_per_GPa": 1.4, "kinetic_energy_and_motion": "Ca 56%, Ga 35%"}, {"frequency_cm-1": 210, "symmetry": "B3u", "allowed_in": "infrared", "gruneisen_parameter": 2.03, "slope_cm-1_per_GPa": 2.2, "kinetic_energy_and_motion": "Ga 65%, O 19%, Ca 16%"}, {"frequency_cm-1": 213, "symmetry": "Ag", "allowed_in": "Raman", "gruneisen_parameter": 1.33, "slope_cm-1_per_GPa": 1.5, "kinetic_energy_and_motion": "Ga 55%, Ca 40%"}, {"frequency_cm-1": 217, "symmetry": "B1u", "allowed_in": "infrared", "gruneisen_parameter": 1.59, "slope_cm-1_per_GPa": 1.8, "kinetic_energy_and_motion": "Ga 80%, O 19%"}, {"frequency_cm-1": 231, "symmetry": "B2g", "allowed_in": "Raman", "gruneisen_parameter": 1.46, "slope_cm-1_per_GPa": 1.8, "kinetic_energy_and_motion": "Ca 47%, O 40%"}, {"frequency_cm-1": 247, "symmetry": "Ag", "allowed_in": "Raman", "gruneisen_parameter": 1.78, "slope_cm-1_per_GPa": 2.3, "kinetic_energy_and_motion": "Ga 94%"}, {"frequency_cm-1": 270, "symmetry": "B2g", "allowed_in": "Raman", "gruneisen_parameter": 1.69, "slope_cm-1_per_GPa": 2.4, "kinetic_energy_and_motion": "Ga 56%, O 43%"}, {"frequency_cm-1": 274, "symmetry": "B3u", "allowed_in": "infrared", "gruneisen_parameter": 2.75, "slope_cm-1_per_GPa": 4.0, "kinetic_energy_and_motion": "O 53%, Ca 36%"}, {"frequency_cm-1": 274, "symmetry": "B1u", "allowed_in": "infrared", "gruneisen_parameter": 2.22, "slope_cm-1_per_GPa": 3.2, "kinetic_energy_and_motion": "Ca 78%"}, {"frequency_cm-1": 282, "symmetry": "Ag", "allowed_in": "Raman", "gruneisen_parameter": 2.55, "slope_cm-1_per_GPa": 3.8, "kinetic_energy_and_motion": "O 67%, Ca 17%, Ga 15%"}, {"frequency_cm-1": 291, "symmetry": "B2g", "allowed_in": "Raman", "gruneisen_parameter": 1.71, "slope_cm-1_per_GPa": 2.6, "kinetic_energy_and_motion": "Ca 57%, O 26%, Ga 17%"}, {"frequency_cm-1": 299, "symmetry": "B2g", "allowed_in": "Raman", "gruneisen_parameter": 1.41, "slope_cm-1_per_GPa": 2.2, "kinetic_energy_and_motion": "Ga 45%, Ca 35%, O 21%"}, {"frequency_cm-1": 303, "symmetry": "B3u", "allowed_in": "infrared", "gruneisen_parameter": 1.99, "slope_cm-1_per_GPa": 3.2, "kinetic_energy_and_motion": "Ca 40%, Ga 33%, O 27%"}, {"frequency_cm-1": 305, "symmetry": "B1u", "allowed_in": "infrared", "gruneisen_parameter": 2.2, "slope_cm-1_per_GPa": 3.5, "kinetic_energy_and_motion": "O 70%, Ca 22%"}, {"frequency_cm-1": 314, "symmetry": "Ag", "allowed_in": "Raman", "gruneisen_parameter": 1.88, "slope_cm-1_per_GPa": 3.1, "kinetic_energy_and_motion": "O 55%, Ca 29%, Ga 16%"}, {"frequency_cm-1": 320, "symmetry": "B3u", "allowed_in": "infrared", "gruneisen_parameter": 1.62, "slope_cm-1_per_GPa": 2.7, "kinetic_energy_and_motion": "Ca 52%, Ga 28%, O 20%"}, {"frequency_cm-1": 321, "symmetry": "B2g", "allowed_in": "Raman", "gruneisen_parameter": 1.26, "slope_cm-1_per_GPa": 2.1, "kinetic_energy_and_motion": "Ga 80%"}, {"frequency_cm-1": 323, "symmetry": "B2u", "allowed_in": "infrared", "gruneisen_parameter": 2.28, "slope_cm-1_per_GPa": 3.9, "kinetic_energy_and_motion": "O 93%; stretches Ga–O"}, {"frequency_cm-1": 323, "symmetry": "Au", "allowed_in": "neither Raman nor infrared", "gruneisen_parameter": 2.33, "slope_cm-1_per_GPa": 4.0, "kinetic_energy_and_motion": "O 88%; stretches Ga–O"}, {"frequency_cm-1": 332, "symmetry": "B1u", "allowed_in": "infrared", "gruneisen_parameter": 1.72, "slope_cm-1_per_GPa": 3.0, "kinetic_energy_and_motion": "Ca 43%, O 43%"}, {"frequency_cm-1": 343, "symmetry": "Ag", "allowed_in": "Raman", "gruneisen_parameter": 1.35, "slope_cm-1_per_GPa": 2.4, "kinetic_energy_and_motion": "Ga 46%, O 30%, Ca 24%"}, {"frequency_cm-1": 344, "symmetry": "B2u", "allowed_in": "infrared", "gruneisen_parameter": 2.44, "slope_cm-1_per_GPa": 4.4, "kinetic_energy_and_motion": "O 80%; stretches Ga–O"}, {"frequency_cm-1": 345, "symmetry": "Au", "allowed_in": "neither Raman nor infrared", "gruneisen_parameter": 2.38, "slope_cm-1_per_GPa": 4.3, "kinetic_energy_and_motion": "O 89%; stretches Ga–O"}, {"frequency_cm-1": 345, "symmetry": "B1g", "allowed_in": "Raman", "gruneisen_parameter": 2.31, "slope_cm-1_per_GPa": 4.2, "kinetic_energy_and_motion": "O 92%; stretches Ga–O"}, {"frequency_cm-1": 346, "symmetry": "B1u", "allowed_in": "infrared", "gruneisen_parameter": 2.14, "slope_cm-1_per_GPa": 3.9, "kinetic_energy_and_motion": "O 72%, Ga 26%; stretches Ga–O"}, {"frequency_cm-1": 351, "symmetry": "B3g", "allowed_in": "Raman", "gruneisen_parameter": 2.36, "slope_cm-1_per_GPa": 4.4, "kinetic_energy_and_motion": "O 93%; stretches Ga–O"}, {"frequency_cm-1": 355, "symmetry": "B3u", "allowed_in": "infrared", "gruneisen_parameter": 1.65, "slope_cm-1_per_GPa": 3.1, "kinetic_energy_and_motion": "O 82%, Ga 18%"}, {"frequency_cm-1": 365, "symmetry": "B2u", "allowed_in": "infrared", "gruneisen_parameter": 2.25, "slope_cm-1_per_GPa": 4.3, "kinetic_energy_and_motion": "O 94%; stretches Ga–O"}, {"frequency_cm-1": 372, "symmetry": "Au", "allowed_in": "neither Raman nor infrared", "gruneisen_parameter": 2.31, "slope_cm-1_per_GPa": 4.5, "kinetic_energy_and_motion": "O 92%; stretches Ga–O"}, {"frequency_cm-1": 377, "symmetry": "B3u", "allowed_in": "infrared", "gruneisen_parameter": 1.62, "slope_cm-1_per_GPa": 3.2, "kinetic_energy_and_motion": "O 85%; stretches Ga–O"}, {"frequency_cm-1": 381, "symmetry": "Ag", "allowed_in": "Raman", "gruneisen_parameter": 1.52, "slope_cm-1_per_GPa": 3.1, "kinetic_energy_and_motion": "O 51%, Ga 37%"}, {"frequency_cm-1": 382, "symmetry": "B1u", "allowed_in": "infrared", "gruneisen_parameter": 1.29, "slope_cm-1_per_GPa": 2.6, "kinetic_energy_and_motion": "O 73%, Ga 25%; stretches Ga–O"}, {"frequency_cm-1": 390, "symmetry": "B2g", "allowed_in": "Raman", "gruneisen_parameter": 1.83, "slope_cm-1_per_GPa": 3.8, "kinetic_energy_and_motion": "O 94%; stretches Ga–O"}, {"frequency_cm-1": 391, "symmetry": "B3g", "allowed_in": "Raman", "gruneisen_parameter": 1.53, "slope_cm-1_per_GPa": 3.2, "kinetic_energy_and_motion": "O 96%; stretches Ga–O"}, {"frequency_cm-1": 395, "symmetry": "Ag", "allowed_in": "Raman", "gruneisen_parameter": 1.68, "slope_cm-1_per_GPa": 3.5, "kinetic_energy_and_motion": "O 97%; stretches Ga–O"}, {"frequency_cm-1": 403, "symmetry": "B1g", "allowed_in": "Raman", "gruneisen_parameter": 1.58, "slope_cm-1_per_GPa": 3.4, "kinetic_energy_and_motion": "O 93%; stretches Ga–O"}, {"frequency_cm-1": 425, "symmetry": "B3u", "allowed_in": "infrared", "gruneisen_parameter": 1.88, "slope_cm-1_per_GPa": 4.2, "kinetic_energy_and_motion": "O 84%; stretches Ga–O"}, {"frequency_cm-1": 435, "symmetry": "B2g", "allowed_in": "Raman", "gruneisen_parameter": 1.73, "slope_cm-1_per_GPa": 4.0, "kinetic_energy_and_motion": "O 94%; stretches Ga–O"}, {"frequency_cm-1": 435, "symmetry": "B1g", "allowed_in": "Raman", "gruneisen_parameter": 1.47, "slope_cm-1_per_GPa": 3.4, "kinetic_energy_and_motion": "O 99%; stretches Ga–O"}, {"frequency_cm-1": 445, "symmetry": "Au", "allowed_in": "neither Raman nor infrared", "gruneisen_parameter": 1.4, "slope_cm-1_per_GPa": 3.3, "kinetic_energy_and_motion": "O 93%; stretches Ga–O"}, {"frequency_cm-1": 447, "symmetry": "Ag", "allowed_in": "Raman", "gruneisen_parameter": 1.35, "slope_cm-1_per_GPa": 3.2, "kinetic_energy_and_motion": "O 78%, Ga 19%; stretches Ga–O"}, {"frequency_cm-1": 451, "symmetry": "B3g", "allowed_in": "Raman", "gruneisen_parameter": 1.52, "slope_cm-1_per_GPa": 3.6, "kinetic_energy_and_motion": "O 97%; stretches Ga–O"}, {"frequency_cm-1": 451, "symmetry": "B2u", "allowed_in": "infrared", "gruneisen_parameter": 1.44, "slope_cm-1_per_GPa": 3.4, "kinetic_energy_and_motion": "O 94%; stretches Ga–O"}, {"frequency_cm-1": 459, "symmetry": "B1u", "allowed_in": "infrared", "gruneisen_parameter": 1.69, "slope_cm-1_per_GPa": 4.1, "kinetic_energy_and_motion": "O 89%; stretches Ga–O"}, {"frequency_cm-1": 475, "symmetry": "B3g", "allowed_in": "Raman", "gruneisen_parameter": 1.41, "slope_cm-1_per_GPa": 3.5, "kinetic_energy_and_motion": "O 95%; stretches Ga–O"}, {"frequency_cm-1": 481, "symmetry": "B1u", "allowed_in": "infrared", "gruneisen_parameter": 1.4, "slope_cm-1_per_GPa": 3.6, "kinetic_energy_and_motion": "O 96%; stretches Ga–O"}, {"frequency_cm-1": 483, "symmetry": "B1g", "allowed_in": "Raman", "gruneisen_parameter": 1.45, "slope_cm-1_per_GPa": 3.7, "kinetic_energy_and_motion": "O 95%; stretches Ga–O"}, {"frequency_cm-1": 484, "symmetry": "Ag", "allowed_in": "Raman", "gruneisen_parameter": 1.47, "slope_cm-1_per_GPa": 3.8, "kinetic_energy_and_motion": "O 96%; stretches Ga–O"}, {"frequency_cm-1": 497, "symmetry": "B3u", "allowed_in": "infrared", "gruneisen_parameter": 1.54, "slope_cm-1_per_GPa": 4.0, "kinetic_energy_and_motion": "O 98%; stretches Ga–O"}, {"frequency_cm-1": 503, "symmetry": "B2g", "allowed_in": "Raman", "gruneisen_parameter": 0.87, "slope_cm-1_per_GPa": 2.3, "kinetic_energy_and_motion": "O 87%"}, {"frequency_cm-1": 556, "symmetry": "B2g", "allowed_in": "Raman", "gruneisen_parameter": 1.21, "slope_cm-1_per_GPa": 3.5, "kinetic_energy_and_motion": "O 95%; stretches Ga–O"}, {"frequency_cm-1": 567, "symmetry": "B3u", "allowed_in": "infrared", "gruneisen_parameter": 0.97, "slope_cm-1_per_GPa": 2.9, "kinetic_energy_and_motion": "O 87%; stretches Ga–O"}, {"frequency_cm-1": 575, "symmetry": "Ag", "allowed_in": "Raman", "gruneisen_parameter": 1.14, "slope_cm-1_per_GPa": 3.4, "kinetic_energy_and_motion": "O 99%; stretches Ga–O"}, {"frequency_cm-1": 593, "symmetry": "B1u", "allowed_in": "infrared", "gruneisen_parameter": 1.02, "slope_cm-1_per_GPa": 3.2, "kinetic_energy_and_motion": "O 86%"}, {"frequency_cm-1": 608, "symmetry": "B1u", "allowed_in": "infrared", "gruneisen_parameter": 1.22, "slope_cm-1_per_GPa": 3.9, "kinetic_energy_and_motion": "O 90%; stretches Ga–O"}, {"frequency_cm-1": 616, "symmetry": "B2g", "allowed_in": "Raman", "gruneisen_parameter": 1.24, "slope_cm-1_per_GPa": 4.0, "kinetic_energy_and_motion": "O 89%; stretches Ga–O"}, {"frequency_cm-1": 636, "symmetry": "Ag", "allowed_in": "Raman", "gruneisen_parameter": 1.12, "slope_cm-1_per_GPa": 3.8, "kinetic_energy_and_motion": "O 99%"}, {"frequency_cm-1": 643, "symmetry": "B3u", "allowed_in": "infrared", "gruneisen_parameter": 1.16, "slope_cm-1_per_GPa": 4.0, "kinetic_energy_and_motion": "O 87%; stretches Ga–O"}, {"frequency_cm-1": 645, "symmetry": "B2g", "allowed_in": "Raman", "gruneisen_parameter": 1.18, "slope_cm-1_per_GPa": 4.0, "kinetic_energy_and_motion": "O 95%; stretches Ga–O"}, {"frequency_cm-1": 654, "symmetry": "B3u", "allowed_in": "infrared", "gruneisen_parameter": 1.22, "slope_cm-1_per_GPa": 4.2, "kinetic_energy_and_motion": "O 93%; stretches Ga–O"}, {"frequency_cm-1": 655, "symmetry": "B1u", "allowed_in": "infrared", "gruneisen_parameter": 1.24, "slope_cm-1_per_GPa": 4.3, "kinetic_energy_and_motion": "O 95%; stretches Ga–O"}, {"frequency_cm-1": 669, "symmetry": "Ag", "allowed_in": "Raman", "gruneisen_parameter": 1.33, "slope_cm-1_per_GPa": 4.7, "kinetic_energy_and_motion": "O 95%; stretches Ga–O"}, {"frequency_cm-1": 679, "symmetry": "B2g", "allowed_in": "Raman", "gruneisen_parameter": 1.27, "slope_cm-1_per_GPa": 4.5, "kinetic_energy_and_motion": "O 92%; stretches Ga–O"}], "bulk_modulus_GPa": 189, "percent_change_of_axes_for_1_percent_of_volume": {"a": 0.39, "b": 0.3, "c": 0.3}}, "structure": {"cell": {"a": 9.115, "b": 2.984, "c": 10.565}, "sites": [["Ca", "4c", 0.2426, 0.25, 0.1547], ["Ga", "4c", 0.0645, 0.25, 0.3885], ["Ga", "4c", 0.0821, 0.25, 0.8959], ["O", "4c", 0.0818, 0.25, 0.5721], ["O", "4c", 0.2958, 0.25, 0.8394], ["O", "4c", 0.3824, 0.25, 0.5222], ["O", "4c", 0.4732, 0.25, 0.2836]], "relaxed_in": "r²SCAN", "starting_structure": "a calculated one from the Materials Project"}, "ground_state": {"method": "r²SCAN", "program": "dft", "energy_above_hull_meV_per_atom": 8, "magnetic_order": "none"}, "notes_on_the_results": {"notes": ["A separate calculation of its harmonic spectrum, by frozen waves, found no imaginary mode at its own wavevectors.", "The remaining notes are on the crystal's structure and ground state.", "The crystal lies 8 meV per atom above another structure of this formula, a measured one (COD 2002270) in space group Pna2_1."]}, "run_times": {"this_property": ["r²SCAN relaxation in a fixed cell, 6 runs (28 atoms, 132 k-points): from 16 s to 24 s (both of those: 4 steps) on 16 vCPUs, summing to 1.9 min.", "r²SCAN DFPT Γ-point phonons with their ground state, 3 runs (28 atoms, 40 k-points): 51 to 60 s each on 16 vCPUs (AMD EPYC), summing to 2.8 min.", "Together these used 75 vCPU-minutes."]}}